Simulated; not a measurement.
{"formula": "YAl3(BO3)4", "space_group": "R32", "property": "sound speeds, the Debye temperature, and rough estimates of the thermal conductivity", "method": {"name": "Christoffel's equation for sound, starting from the crystal as relaxed in r²SCAN", "program": "VASP 6.6.1", "run_in": "r²SCAN", "by_quantity": ["Debye temperature, longitudinal speed of sound, transverse speed of sound: r²SCAN, from the elastic constants"], "in_general": "The elastic constants, from strained cells in the ground state's own method, give the speeds and the Debye temperature. Cahill's model gives the conductivity of a glass, and Slack's formula a rough one for the crystal, with no scattering calculated and the anharmonicity guessed from Poisson's ratio. In our test on 51 measured crystals, with r²SCAN's elastic constants, Slack's was typically off by a factor of 2.6, either way. The ground state's own program gives the stresses. Our own scripts fit the elastic constants to them, and apply the published formulas."}, "structure": {"cell": {"a": 9.281, "c": 7.222}, "sites": [["Y", "3a", 0, 0, 0], ["Al", "9d", 0.4441, 0, 0], ["B", "3b", 0, 0, 0.5], ["B", "9e", 0.5571, 0, 0.5], ["O", "9e", 0.1488, 0, 0.5], ["O", "9e", 0.4086, 0, 0.5], ["O", "18f", 0.0331, 0.816, 0.1881]], "relaxed_in": "r²SCAN", "starting_structure": "a calculated one from the Materials Project"}, "values": {"longitudinal_sound_speed_of_a_polycrystal_in_km/s": 9.38, "shear_sound_speed_of_a_polycrystal_in_km/s": 4.97, "Debye_mean_of_the_sound_speeds_in_km/s": 5.49, "highest_sound_speed_in_any_direction_in_km/s": 10.68, "lowest_sound_speed_in_any_direction_in_km/s": 4.04, "acoustic_impedance_of_a_polycrystal_in_MRayl": 35.1, "Debye_temperature_from_the_elastic_constants_in_K": 786, "least_lattice_thermal_conductivity_at_300_K_by_Cahill's_model_in_W/(m_K)": 1.64, "lattice_thermal_conductivity_at_300_K_by_Slack's_formula_in_W/(m_K)": 8.8}, "notes_on_the_results": {"notes": ["Sound, from the elastic constants by VASP's r²SCAN: in a polycrystal 9.38 km/s lengthwise and 4.97 in shear, from a bulk modulus of 206 GPa, a shear modulus of 92.6 GPa and a density of 3.75 g/cm³. Its acoustic impedance is 35.1 MRayl.", "The three waves' speeds in km/s are 10.59, 5.65 and 4.04 along a; 8.60, 4.52 and 4.52 along c. Over all directions they range from 4.04 to 10.68.", "Debye temperature: 786 K, from a mean speed of 5.49 km/s, which is over the single crystal's directions and weights the slowest waves most.", "Cahill's model gives 1.64 W/(m K) at 300 K for the conductivity that its lattice would have as a glass, which is roughly the least that it could have.", "Slack's formula gives 8.8 W/(m K) at 300 K, for 20 atoms in the primitive cell and a Grüneisen parameter of 1.80, which is only guessed from Poisson's ratio, 0.30. No scattering of phonons was calculated."]}, "run_times": {"this_calculation": ["The learned potential PET-OMat, finite-difference Hessian to precondition DFT's relaxation, 5 runs (20 atoms): 10 to 12 s each on 4 vCPUs (Intel Xeon), summing to 54 s.", "VASP, r²SCAN relaxation in a fixed cell for the elastic constants, 5 runs (20 atoms, 100 k-points): from 80 s (2 steps) to 5.2 min (3 steps) on 16 vCPUs, summing to 20 min.", "Together these used 5.4 vCPU-hours."]}}